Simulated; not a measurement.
{"material": "amorphous SiO₂/largely crystalline HfO₂ with an oxide layer of 50% Cs and 50% Te", "family": "dipole layers between amorphous silica and largely crystalline hafnia", "design": {"dopant": "Te", "codopant": "Cs", "share": 50}, "added_cations_1e14_per_cm2": {"Cs": 3.63, "Te": 3.63}, "method": "Learned potentials made this structure. NEP89 quenched the two films, and PET-MAD relaxed them, and then, with every mass set to 25 u, melted the middle of the stack at 5000 K, held it at 3200 K for 4.5 ps, cooled it to 1400 K in 9 ps and then to 100 K, and relaxed it. r²SCAN at 500 eV (PAW, Γ point, dipole correction) then relaxed it for up to 12 steps, towards 0.12 eV/Å. Atoms tagged 0 stayed where the potentials put them, and those tagged 2 moved as one body. The undoped stacks' and crystalline oxides' values were calculated beforehand in the DFT code, with the same PAW files. A threshold shift is the vacuum step of a blank, which is the same stack with a layer of HfO₂, less this stack's.", "check_against_measurements": "This method missed its check: for six elements, differences between mean shifts were 0.32 V off, where 0.25 was allowed and predicting no change gives 0.44. That supports a large change's direction, and not its size. The other quantities are unchecked. No measured shift was compared for Cs. No measured shift was compared for Te.", "limits": "There is no silicon channel, gate metal or fixed charge, and the layer was put at the interface by hand. The potentials have no explicit long-range electrostatics. PET-MAD's energies favour large dipoles more than r²SCAN's do, so it probably exaggerates differences between layers. The slab's free faces can set its gap. The melt's height is fixed by an assumed volume for each oxide, which the added thickness mostly repeats.", "note": "This is one small glass. Its step scatters from glass to glass by 0.6 to 1.2 V, depending on the layer, so only the mean of many is a prediction. A state's shares are as the DFT code divides it among the atoms, and another division would give other shares.", "zero_of_the_shifts": "The blank only adds HfO₂ to HfO₂, which should shift nothing, yet its vacuum step lies 0.26 ± 0.05 V from that of the stack with no layer, for an unknown cause. So the zero of these shifts is unsure by about that much, and those from the blank were mostly more negative than the measured ones.", "threshold_shift_of_all_cells_V": {"mean": -1.445, "standard_error": 0.093, "cells": 127, "mean_from_the_stack_with_no_layer": -1.183}, "r2SCAN": {"vacuum_step_hafnia_less_silica_eV": -0.569, "slab_gap_eV": 3.502, "highest_filled_state_shares": {"Si": 0.0, "O": 0.94, "Hf": 0.06, "Te": 0.0, "Cs": 0.0}, "lowest_empty_state_shares": {"Si": 0.02, "O": 0.45, "Hf": 0.02, "Te": 0.48, "Cs": 0.03}, "threshold_shift_V": -0.052, "largest_force_left_eV_per_angstrom": 0.068, "dopants": {"Cs": {"effective_coordination_number": 8.11, "oxygen_bond_angstrom": 3.184, "share_of_its_oxygens_on_Si": 0.67, "share_of_its_oxygens_on_Hf": 0.3}, "Te": {"effective_coordination_number": 3.13, "oxygen_bond_angstrom": 1.895, "share_of_its_oxygens_on_Si": 0.33, "share_of_its_oxygens_on_Hf": 0.33}}, "Si_O_Si_bridges": 45, "oxygens_on_one_Si": 8, "O_O_bonds": 0}, "structure_from_the_learned_potentials": {"cell_angstrom": [10.5, 10.5, 31.0], "elements": "Si O O Si Si O O O O Si O O O Si O Si O Si O O O O Si O Si Si Si Si O O Si O O O Si Si Si Si O O O O Si O O O Si O O O O O O O O Si O O O O O O O O O Si O Si O Si O Si O O O Hf O O Hf O Hf Hf Hf O O Hf Hf O Hf O O O Hf O Hf O O O O O Hf Hf O O Hf O Hf O O O O O O Hf Hf O O Hf O O O O O Hf O Hf O O O Hf O Hf O O O Hf Hf O O Hf O O O O O O O Te O O O Cs O Cs Te O O Cs Te Cs O Te", "tags": "011110101110101011011100011100110011010010000101001111111101111000100001212211212121211222211211112122212211112111122122121122222212211212112121111111111111111111", "positions_angstrom": [[6.169, 8.598, 8.815], [0.418, 0.409, 11.702], [9.798, 3.148, 10.097], [9.69, 10.037, 11.212], [7.828, 5.808, 12.053], [3.147, 6.063, 7.056], [3.461, 5.547, 11.136], [7.966, 6.501, 6.313], [5.371, 8.145, 10.117], [7.78, 8.571, 13.214], [9.18, 8.902, 17.171], [3.481, 0.656, 8.476], [5.063, 6.882, 12.373], [1.668, 5.991, 7.746], [6.464, 9.043, 12.396], [1.436, 3.488, 6.447], [1.837, 9.921, 13.332], [1.387, 1.105, 12.804], [7.749, 8.847, 9.007], [0.505, 7.301, 16.727], [4.938, 1.323, 10.501], [1.816, 7.538, 11.784], [9.06, 3.06, 6.793], [9.16, 4.525, 7.437], [2.323, 1.757, 8.664], [10.357, 3.89, 11.446], [4.698, 5.216, 12.261], [2.04, 6.217, 10.805], [2.502, 4.258, 5.434], [5.231, 5.897, 5.656], [8.719, 7.767, 9.737], [9.031, 4.683, 12.116], [0.892, 1.212, 9.185], [1.892, 6.64, 9.226], [5.201, 8.297, 11.701], [3.615, 2.596, 18.28], [6.396, 6.218, 6.8], [2.577, 8.616, 12.771], [6.425, 4.864, 7.737], [9.197, 1.808, 7.826], [4.541, 2.704, 19.663], [5.918, 7.503, 7.656], [6.14, 3.351, 7.16], [2.119, 2.193, 7.111], [5.834, 2.175, 8.23], [2.887, 2.787, 9.819], [3.899, 4.96, 6.084], [3.897, 9.188, 12.015], [10.445, 3.09, 5.852], [4.702, 3.563, 6.411], [3.377, 6.395, 16.259], [2.841, 1.542, 12.194], [0.846, 5.149, 11.136], [0.506, 2.826, 12.46], [4.089, 5.272, 13.873], [3.776, 2.351, 11.139], [4.517, 3.52, 11.958], [8.985, 0.618, 10.18], [7.493, 2.953, 6.278], [5.51, 7.297, 15.009], [7.907, 6.8, 10.764], [9.912, 8.639, 10.402], [1.274, 1.497, 14.438], [9.209, 6.753, 8.644], [0.376, 6.528, 6.826], [5.028, 0.92, 8.894], [8.892, 9.54, 12.543], [9.854, 1.72, 9.309], [5.696, 10.062, 8.394], [9.309, 6.097, 7.196], [1.32, 4.409, 7.807], [4.029, 6.65, 14.781], [7.353, 10.097, 23.748], [8.946, 1.179, 14.537], [2.1, 2.362, 25.514], [5.604, 3.733, 24.039], [5.823, 4.978, 18.153], [2.972, 1.147, 18.085], [3.855, 6.316, 25.141], [1.839, 6.359, 21.454], [2.103, 3.732, 24.041], [7.47, 7.697, 21.209], [9.103, 8.983, 24.041], [5.556, 8.256, 21.65], [5.606, 5.171, 25.565], [2.093, 10.253, 19.288], [0.4, 7.85, 21.445], [7.352, 7.571, 23.557], [0.355, 6.318, 25.141], [0.35, 7.57, 23.557], [9.103, 7.613, 25.514], [8.928, 5.534, 18.234], [2.347, 7.284, 17.751], [5.605, 10.421, 25.564], [1.991, 4.752, 20.178], [5.9, 9.273, 16.988], [9.033, 3.606, 21.947], [4.599, 2.768, 16.95], [2.1, 7.611, 25.516], [4.015, 5.675, 20.438], [2.102, 8.982, 24.043], [7.355, 6.318, 25.14], [3.848, 7.57, 23.558], [7.922, 8.114, 19.348], [0.354, 1.069, 25.139], [0.353, 10.096, 23.751], [0.181, 2.234, 21.382], [5.898, 0.856, 21.538], [0.511, 8.656, 19.56], [3.227, 8.234, 19.351], [0.35, 2.32, 23.555], [1.24, 6.107, 18.821], [2.175, 3.247, 21.713], [7.431, 2.096, 21.543], [8.846, 4.697, 20.014], [9.103, 10.421, 25.565], [3.847, 2.32, 23.555], [5.64, 4.53, 20.132], [0.355, 4.847, 23.752], [2.104, 10.42, 25.565], [2.135, 8.84, 21.937], [5.601, 2.363, 25.51], [7.095, 5.747, 20.802], [3.64, 7.579, 21.265], [2.106, 5.17, 25.566], [3.854, 1.069, 25.139], [9.101, 2.363, 25.51], [3.854, 4.846, 23.751], [5.601, 7.612, 25.513], [9.104, 3.734, 24.039], [0.167, 3.779, 20.016], [7.354, 1.069, 25.137], [3.853, 10.096, 23.751], [9.041, 1.063, 21.36], [9.594, 6.504, 20.635], [5.603, 8.984, 24.04], [4.184, 1.783, 21.509], [7.349, 2.322, 23.554], [0.819, 0.993, 20.03], [9.654, 7.344, 18.575], [9.105, 5.171, 25.565], [9.088, 8.71, 21.966], [7.354, 4.848, 23.749], [0.06, 0.669, 16.817], [2.644, 3.847, 18.478], [7.436, 2.958, 16.649], [7.66, 8.971, 14.787], [10.221, 2.017, 15.492], [2.997, 7.748, 14.113], [7.374, 3.264, 19.858], [1.887, 9.296, 17.217], [7.202, 2.022, 12.429], [6.446, 4.97, 12.167], [7.785, 0.548, 18.46], [5.999, 4.059, 16.515], [3.351, 0.27, 20.69], [5.581, 3.498, 21.921], [4.07, 0.307, 15.295], [0.243, 9.23, 16.128], [0.761, 5.422, 14.465], [8.093, 6.951, 13.233], [6.87, 7.949, 16.255]]}, "structure_after_r2SCAN": {"cell_angstrom": [10.5, 10.5, 31.0], "elements": "Si O O Si Si O O O O Si O O O Si O Si O Si O O O O Si O Si Si Si Si O O Si O O O Si Si Si Si O O O O Si O O O Si O O O O O O O O Si O O O O O O O O O Si O Si O Si O Si O O O Hf O O Hf O Hf Hf Hf O O Hf Hf O Hf O O O Hf O Hf O O O O O Hf Hf O O Hf O Hf O O O O O O Hf Hf O O Hf O O O O O Hf O Hf O O O Hf O Hf O O O Hf Hf O O Hf O O O O O O O Te O O O Cs O Cs Te O O Cs Te Cs O Te", "tags": "011110101110101011011100011100110011010010000101001111111101111000100001212211212121211222211211112122212211112111122122121122222212211212112121111111111111111111", "positions_angstrom": [[6.169, 8.598, 8.815], [0.434, 0.39, 11.69], [9.797, 3.153, 10.08], [9.709, 10.026, 11.192], [7.856, 5.81, 12.037], [3.147, 6.063, 7.056], [3.507, 5.547, 11.078], [7.966, 6.501, 6.313], [5.387, 8.126, 10.11], [7.79, 8.556, 13.208], [9.321, 8.836, 17.09], [3.481, 0.656, 8.476], [5.085, 6.867, 12.348], [1.668, 5.991, 7.746], [6.465, 9.039, 12.4], [1.436, 3.488, 6.447], [1.862, 9.888, 13.297], [1.411, 1.073, 12.793], [7.749, 8.847, 9.007], [0.67, 7.272, 16.66], [4.946, 1.309, 10.496], [1.834, 7.495, 11.791], [9.06, 3.06, 6.793], [9.16, 4.525, 7.437], [2.323, 1.757, 8.664], [10.37, 3.88, 11.437], [4.734, 5.197, 12.208], [2.065, 6.193, 10.795], [2.502, 4.258, 5.434], [5.231, 5.897, 5.656], [8.738, 7.784, 9.728], [9.059, 4.691, 12.1], [0.892, 1.212, 9.185], [1.892, 6.64, 9.226], [5.22, 8.286, 11.69], [3.955, 2.454, 18.139], [6.396, 6.218, 6.8], [2.606, 8.584, 12.751], [6.425, 4.864, 7.737], [9.197, 1.808, 7.826], [4.886, 2.561, 19.51], [5.918, 7.503, 7.656], [6.14, 3.351, 7.16], [2.119, 2.193, 7.111], [5.834, 2.175, 8.23], [2.902, 2.792, 9.799], [3.899, 4.96, 6.084], [3.906, 9.168, 11.972], [10.445, 3.09, 5.852], [4.702, 3.563, 6.411], [3.528, 6.333, 16.188], [2.852, 1.533, 12.166], [0.892, 5.11, 11.123], [0.495, 2.806, 12.449], [4.134, 5.227, 13.809], [3.785, 2.341, 11.118], [4.542, 3.511, 11.909], [8.991, 0.616, 10.178], [7.493, 2.953, 6.278], [5.64, 7.185, 14.908], [7.939, 6.828, 10.769], [9.956, 8.656, 10.343], [1.318, 1.488, 14.407], [9.209, 6.753, 8.644], [0.376, 6.528, 6.826], [5.028, 0.92, 8.894], [8.905, 9.484, 12.494], [9.854, 1.72, 9.309], [5.696, 10.062, 8.394], [9.309, 6.097, 7.196], [1.32, 4.409, 7.807], [4.125, 6.611, 14.704], [7.685, 9.935, 23.61], [9.048, 1.032, 14.434], [2.432, 2.2, 25.376], [5.936, 3.571, 23.9], [6.124, 4.862, 17.992], [3.311, 1.008, 17.943], [4.187, 6.155, 25.003], [2.155, 6.217, 21.302], [2.435, 3.57, 23.903], [7.782, 7.55, 21.115], [9.435, 8.821, 23.903], [5.873, 8.116, 21.537], [5.938, 5.009, 25.427], [2.407, 10.142, 19.166], [0.721, 7.709, 21.31], [7.684, 7.409, 23.419], [0.687, 6.156, 25.003], [0.682, 7.408, 23.419], [9.435, 7.451, 25.376], [9.184, 5.446, 18.121], [2.521, 7.247, 17.665], [5.937, 10.26, 25.426], [2.324, 4.621, 20.016], [5.883, 9.082, 16.94], [9.359, 3.479, 21.806], [4.962, 2.612, 16.816], [2.432, 7.45, 25.378], [4.345, 5.549, 20.292], [2.434, 8.82, 23.904], [7.687, 6.156, 25.002], [4.18, 7.408, 23.42], [8.132, 8.014, 19.249], [0.685, 0.907, 25.001], [0.685, 9.934, 23.613], [0.51, 2.116, 21.243], [6.232, 0.744, 21.38], [0.824, 8.493, 19.403], [3.514, 8.132, 19.223], [0.681, 2.158, 23.417], [1.535, 5.95, 18.683], [2.516, 3.107, 21.561], [7.768, 1.972, 21.399], [9.176, 4.578, 19.884], [9.435, 10.259, 25.426], [4.179, 2.158, 23.417], [5.968, 4.403, 19.993], [0.687, 4.685, 23.613], [2.436, 10.258, 25.427], [2.452, 8.698, 21.79], [5.933, 2.201, 25.372], [7.404, 5.61, 20.671], [3.96, 7.443, 21.122], [2.438, 5.008, 25.428], [4.186, 0.907, 25.001], [9.432, 2.201, 25.372], [4.186, 4.684, 23.613], [5.933, 7.451, 25.374], [9.436, 3.572, 23.901], [0.496, 3.658, 19.881], [7.686, 0.908, 24.999], [4.185, 9.934, 23.613], [9.372, 0.948, 21.191], [9.871, 6.4, 20.503], [5.935, 8.822, 23.902], [4.51, 1.659, 21.368], [7.681, 2.16, 23.416], [1.151, 0.881, 19.893], [9.852, 7.276, 18.462], [9.436, 5.01, 25.426], [9.416, 8.575, 21.832], [7.686, 4.687, 23.611], [0.126, 0.614, 16.742], [2.985, 3.704, 18.322], [7.727, 2.944, 16.37], [7.668, 8.964, 14.777], [10.228, 1.94, 15.43], [3.086, 7.735, 14.085], [7.702, 3.15, 19.703], [2.045, 9.275, 17.09], [7.24, 2.006, 12.436], [6.473, 4.966, 12.108], [7.679, 0.442, 18.298], [6.242, 3.984, 16.349], [3.675, 0.151, 20.561], [5.911, 3.375, 21.775], [4.207, 0.242, 15.146], [0.373, 9.197, 16.058], [0.92, 5.292, 14.498], [8.092, 6.934, 13.234], [6.934, 7.844, 16.189]]}, "run_times": ["melt and quench of 2 cells with the learned potential PET-MAD, 64 runs (162 atoms): 2,031 to 5,428 s each on 4 vCPUs (AMD EPYC, Intel Xeon).", "r²SCAN relaxation, 127 runs (162 atoms): 138 to 1,164 s each on 16 vCPUs (AMD EPYC, Intel Xeon).", "HSE06 single point, 4 runs (162 atoms): 661 to 1,314 s each on 16 vCPUs (AMD EPYC, Intel Xeon)."]}